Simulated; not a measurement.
{"material": "amorphous Ta₀.₇La₀.₃O₁.₆N₀.₄ on GaN", "family": "amorphous insulators on GaN and silicon carbide", "design": {"channel": "GaN", "host": "Ta", "guest": "La", "share": 0.3, "nitrogen": 0.2}, "what": "one periodic stack of amorphous Ta₀.₇La₀.₃O₁.₆N₀.₄ and GaN(0001), with two interfaces", "formula": "Ga120La10Ta23H18N135O59", "method": "Quenched from the melt with the learned potential PET-MAD, and partly relaxed in r²SCAN with the channel's inner planes held. The barriers use this stack's line-up, HSE06 edges for the channel, and dielectric-dependent PBE0 edges for the vibrating glass. The channel is two mirrored halves, whose backs are capped with hydrogen and face each other across a gap.", "check_against_measurements": {"summary": "Barriers for holes were compared with 18 photoemission values from three groups, mostly of simple oxides on GaN. A change of insulator within one group's values was 0.63 eV off, against 1.03 eV for predicting no change, but among the metal oxides alone it was hardly better than predicting no change. Barriers for electrons failed the same check (1.6 eV off, no better than no change), and oxynitrides, the interface's own dipole and the other properties are unchecked.", "properties": {"barrier for holes": {"bar": "missed, with an error in a change of 0.63 eV, where 0.5 was allowed and predicting no change gives 1.03", "least_change_taken_as_resolved": "0.65 eV"}}, "failed": {"barrier for electrons": "an error in a change of 1.63 eV, against a bar of 0.50 and 1.60 for predicting no change"}}, "known_limit": "Against 12 measured cases on GaN and SiC, ten of this method's conduction edges were within about 0.8 eV, as often high as low. MgO's was about 3 eV too low, and that of an oxide of Al and Ti 1.5 eV too high. So a change in the barrier for electrons between insulators was no better than predicting none.", "caveats": ["By our own rule, a cell is partly crystallised if its cations' strongest Bragg peak is over half a perfect crystal's. Glassy ones have 0.15 to 0.4 of it, and some lie between.", "The hybrid's gaps of these glasses can miss those of real films by about 2 eV either way. Silica's is 9.9 eV against a measured 8.9 (Afanas'ev and Stesmans, 2000), and MgO's barriers on GaN are 2.3 eV for holes and 0.1 for electrons, against a measured 1.2 and 2.8 (Supardan and colleagues, 2019)."], "against_photoemission": "This very pair wasn't compared. In the check's Ta₂O₅ on GaN, the insulator's conduction edge over the channel's valence edge is 0.78 eV above one group's measured value, and the barrier for holes is 0.44 eV above one group's measured value. Nitrogen moves the valence edge, and this design may miss by another amount.", "quench_ps": 13.8, "partly_crystallised": false, "strongest_bragg_peak_of_the_cations": 0.301, "barriers_ev": {"electrons": 1.217, "holes": -0.12}, "r2scan_gap_at_one_k_point_ev": 1.673, "largest_force_left_ev_angstrom": 0.257, "structure_from_learned_potential": {"lattice_angstrom": [[9.567, 5.524, 0.0], [-9.567, 5.524, 0.0], [0.0, 0.0, 45.906]], "sites_fractional": [["Ga", 0.0005, 0.5017, 0.6138], ["Ga", 0.1622, 0.8315, 0.6103], ["Ga", 0.9988, 0.9982, 0.6037], ["Ga", 0.1713, 0.3377, 0.611], ["Ga", 0.3299, 0.6689, 0.6096], ["Ga", 0.335, 0.1666, 0.6134], ["Ga", 0.5021, 0.4983, 0.6106], ["Ga", 0.659, 0.8252, 0.6124], ["Ga", 0.5027, 0.0015, 0.6103], ["Ga", 0.6687, 0.3318, 0.6092], ["Ga", 0.8266, 0.6612, 0.6116], ["Ga", 0.8399, 0.1742, 0.6096], ["N", 0.1641, 0.6676, 0.5966], ["N", 0.3328, 0.9997, 0.5985], ["N", 0.1675, 0.1659, 0.5975], ["N", 0.3375, 0.5043, 0.5972], ["N", 0.5001, 0.8349, 0.5969], ["N", 0.4986, 0.3292, 0.5969], ["N", 0.665, 0.6659, 0.5966], ["N", 0.8292, 0.9974, 0.599], ["N", 0.6687, 0.1657, 0.5962], ["N", 0.8341, 0.4989, 0.5967], ["N", 0.9943, 0.8294, 0.5964], ["N", 0.007, 0.3395, 0.5972], ["Ga", 0.1658, 0.666, 0.5545], ["Ga", 0.3334, 0.0003, 0.5551], ["Ga", 0.1691, 0.1685, 0.5541], ["Ga", 0.3346, 0.5011, 0.5545], ["Ga", 0.5, 0.8334, 0.5545], ["Ga", 0.4999, 0.3328, 0.5545], ["Ga", 0.6666, 0.6664, 0.5545], ["Ga", 0.8306, 0.9992, 0.5542], ["Ga", 0.6665, 0.1667, 0.554], ["Ga", 0.8342, 0.5, 0.5547], ["Ga", 0.999, 0.8306, 0.5536], ["Ga", 0.0017, 0.3357, 0.5547], ["N", 0.0, 0.5, 0.5407], ["N", 0.1667, 0.8333, 0.5407], ["N", 0.0, 0.0, 0.5407], ["N", 0.1667, 0.3333, 0.5407], ["N", 0.3333, 0.6667, 0.5407], ["N", 0.3333, 0.1667, 0.5407], ["N", 0.5, 0.5, 0.5407], ["N", 0.6667, 0.8333, 0.5407], ["N", 0.5, 0.0, 0.5407], ["N", 0.6667, 0.3333, 0.5407], ["N", 0.8333, 0.6667, 0.5407], ["N", 0.8333, 0.1667, 0.5407], ["Ga", 0.0, 0.5, 0.498], ["Ga", 0.1667, 0.8333, 0.498], ["Ga", 0.0, 0.0, 0.498], ["Ga", 0.1667, 0.3333, 0.498], ["Ga", 0.3333, 0.6667, 0.498], ["Ga", 0.3333, 0.1667, 0.498], ["Ga", 0.5, 0.5, 0.498], ["Ga", 0.6667, 0.8333, 0.498], ["Ga", 0.5, 0.0, 0.498], ["Ga", 0.6667, 0.3333, 0.498], ["Ga", 0.8333, 0.6667, 0.498], ["Ga", 0.8333, 0.1667, 0.498], ["N", 0.1667, 0.6667, 0.4841], ["N", 0.3333, 1.0, 0.4841], ["N", 0.1667, 0.1667, 0.4841], ["N", 0.3333, 0.5, 0.4841], ["N", 0.5, 0.8333, 0.4841], ["N", 0.5, 0.3333, 0.4841], ["N", 0.6667, 0.6667, 0.4841], ["N", 0.8333, 1.0, 0.4841], ["N", 0.6667, 0.1667, 0.4841], ["N", 0.8333, 0.5, 0.4841], ["N", 0.0, 0.8333, 0.4841], ["N", 1.0, 0.3333, 0.4841], ["Ga", 0.1667, 0.6667, 0.4415], ["Ga", 0.3333, 1.0, 0.4415], ["Ga", 0.1667, 0.1667, 0.4415], ["Ga", 0.3333, 0.5, 0.4415], ["Ga", 0.5, 0.8333, 0.4415], ["Ga", 0.5, 0.3333, 0.4415], ["Ga", 0.6667, 0.6667, 0.4415], ["Ga", 0.8333, 1.0, 0.4415], ["Ga", 0.6667, 0.1667, 0.4415], ["Ga", 0.8333, 0.5, 0.4415], ["Ga", 0.0, 0.8333, 0.4415], ["Ga", 1.0, 0.3333, 0.4415], ["N", 0.0, 0.5, 0.4275], ["N", 0.1667, 0.8333, 0.4275], ["N", 0.0, 0.0, 0.4275], ["N", 0.1667, 0.3333, 0.4275], ["N", 0.3333, 0.6667, 0.4275], ["N", 0.3333, 0.1667, 0.4275], ["N", 0.5, 0.5, 0.4275], ["N", 0.6667, 0.8333, 0.4275], ["N", 0.5, 0.0, 0.4275], ["N", 0.6667, 0.3333, 0.4275], ["N", 0.8333, 0.6667, 0.4275], ["N", 0.8333, 0.1667, 0.4275], ["Ga", 0.0, 0.5, 0.3849], ["Ga", 0.1667, 0.8333, 0.3849], ["Ga", 0.0, 0.0, 0.3849], ["Ga", 0.1667, 0.3333, 0.3849], ["Ga", 0.3333, 0.6667, 0.3849], ["Ga", 0.3333, 0.1667, 0.3849], ["Ga", 0.5, 0.5, 0.3849], ["Ga", 0.6667, 0.8333, 0.3849], ["Ga", 0.5, 0.0, 0.3849], ["Ga", 0.6667, 0.3333, 0.3849], ["Ga", 0.8333, 0.6667, 0.3849], ["Ga", 0.8333, 0.1667, 0.3849], ["N", 0.1667, 0.6667, 0.371], ["N", 0.3333, 1.0, 0.371], ["N", 0.1667, 0.1667, 0.371], ["N", 0.3333, 0.5, 0.371], ["N", 0.5, 0.8333, 0.371], ["N", 0.5, 0.3333, 0.371], ["N", 0.6667, 0.6667, 0.371], ["N", 0.8333, 1.0, 0.371], ["N", 0.6667, 0.1667, 0.371], ["N", 0.8333, 0.5, 0.371], ["N", 0.0, 0.8333, 0.371], ["N", 1.0, 0.3333, 0.371], ["H", 0.3333, 1.0, 0.3487], ["H", 0.1667, 0.1667, 0.3487], ["H", 0.3333, 0.5, 0.3487], ["H", 0.5, 0.8333, 0.3487], ["H", 0.6667, 0.6667, 0.3487], ["H", 0.6667, 0.1667, 0.3487], ["H", 0.8333, 0.5, 0.3487], ["H", 0.0, 0.8333, 0.3487], ["H", 1.0, 0.3333, 0.3487], ["Ga", 0.999, 0.4976, 0.0011], ["Ga", 0.1633, 0.8285, 0.0005], ["Ga", 0.9949, 0.9971, 0.0009], ["Ga", 0.1617, 0.3278, 0.9992], ["Ga", 0.331, 0.6654, 0.0006], ["Ga", 0.3334, 0.1673, 0.0022], ["Ga", 0.4988, 0.5043, 0.0014], ["Ga", 0.6639, 0.8343, 0.0015], ["Ga", 0.4956, 0.999, 0.9978], ["Ga", 0.6673, 0.3336, 0.0032], ["Ga", 0.8311, 0.6664, 0.0009], ["Ga", 0.8302, 0.1663, 0.9992], ["N", 0.1646, 0.664, 0.0151], ["N", 0.3303, 0.9985, 0.0137], ["N", 0.1641, 0.1629, 0.0139], ["N", 0.3278, 0.4959, 0.0133], ["N", 0.4966, 0.8333, 0.0138], ["N", 0.4993, 0.3354, 0.0146], ["N", 0.665, 0.6678, 0.0149], ["N", 0.8315, 0.0018, 0.0143], ["N", 0.6637, 0.1641, 0.0136], ["N", 0.8339, 0.5015, 0.0143], ["N", 0.9982, 0.8326, 0.0143], ["N", 0.9973, 0.3302, 0.014], ["Ga", 0.1666, 0.6664, 0.057], ["Ga", 0.3334, 0.9994, 0.0564], ["Ga", 0.1661, 0.1663, 0.0567], ["Ga", 0.3321, 0.4993, 0.0564], ["Ga", 0.4994, 0.8336, 0.0564], ["Ga", 0.4999, 0.3338, 0.0572], ["Ga", 0.6667, 0.667, 0.0571], ["Ga", 0.8333, 0.0007, 0.0567], ["Ga", 0.6663, 0.1652, 0.0564], ["Ga", 0.8342, 0.5009, 0.057], ["Ga", 0.0002, 0.8335, 0.0567], ["Ga", 0.9997, 0.3327, 0.0564], ["N", 0.0, 0.5, 0.0705], ["N", 0.1667, 0.8333, 0.0705], ["N", 0.0, 0.0, 0.0705], ["N", 0.1667, 0.3333, 0.0705], ["N", 0.3333, 0.6667, 0.0705], ["N", 0.3333, 0.1667, 0.0705], ["N", 0.5, 0.5, 0.0705], ["N", 0.6667, 0.8333, 0.0705], ["N", 0.5, 0.0, 0.0705], ["N", 0.6667, 0.3333, 0.0705], ["N", 0.8333, 0.6667, 0.0705], ["N", 0.8333, 0.1667, 0.0705], ["Ga", 0.0, 0.5, 0.1132], ["Ga", 0.1667, 0.8333, 0.1132], ["Ga", 0.0, 0.0, 0.1132], ["Ga", 0.1667, 0.3333, 0.1132], ["Ga", 0.3333, 0.6667, 0.1132], ["Ga", 0.3333, 0.1667, 0.1132], ["Ga", 0.5, 0.5, 0.1132], ["Ga", 0.6667, 0.8333, 0.1132], ["Ga", 0.5, 0.0, 0.1132], ["Ga", 0.6667, 0.3333, 0.1132], ["Ga", 0.8333, 0.6667, 0.1132], ["Ga", 0.8333, 0.1667, 0.1132], ["N", 0.1667, 0.6667, 0.1271], ["N", 0.3333, 1.0, 0.1271], ["N", 0.1667, 0.1667, 0.1271], ["N", 0.3333, 0.5, 0.1271], ["N", 0.5, 0.8333, 0.1271], ["N", 0.5, 0.3333, 0.1271], ["N", 0.6667, 0.6667, 0.1271], ["N", 0.8333, 1.0, 0.1271], ["N", 0.6667, 0.1667, 0.1271], ["N", 0.8333, 0.5, 0.1271], ["N", 0.0, 0.8333, 0.1271], ["N", 1.0, 0.3333, 0.1271], ["Ga", 0.1667, 0.6667, 0.1697], ["Ga", 0.3333, 1.0, 0.1697], ["Ga", 0.1667, 0.1667, 0.1697], ["Ga", 0.3333, 0.5, 0.1697], ["Ga", 0.5, 0.8333, 0.1697], ["Ga", 0.5, 0.3333, 0.1697], ["Ga", 0.6667, 0.6667, 0.1697], ["Ga", 0.8333, 1.0, 0.1697], ["Ga", 0.6667, 0.1667, 0.1697], ["Ga", 0.8333, 0.5, 0.1697], ["Ga", 0.0, 0.8333, 0.1697], ["Ga", 1.0, 0.3333, 0.1697], ["N", 0.0, 0.5, 0.1837], ["N", 0.1667, 0.8333, 0.1837], ["N", 0.0, 0.0, 0.1837], ["N", 0.1667, 0.3333, 0.1837], ["N", 0.3333, 0.6667, 0.1837], ["N", 0.3333, 0.1667, 0.1837], ["N", 0.5, 0.5, 0.1837], ["N", 0.6667, 0.8333, 0.1837], ["N", 0.5, 0.0, 0.1837], ["N", 0.6667, 0.3333, 0.1837], ["N", 0.8333, 0.6667, 0.1837], ["N", 0.8333, 0.1667, 0.1837], ["Ga", 0.0, 0.5, 0.2263], ["Ga", 0.1667, 0.8333, 0.2263], ["Ga", 0.0, 0.0, 0.2263], ["Ga", 0.1667, 0.3333, 0.2263], ["Ga", 0.3333, 0.6667, 0.2263], ["Ga", 0.3333, 0.1667, 0.2263], ["Ga", 0.5, 0.5, 0.2263], ["Ga", 0.6667, 0.8333, 0.2263], ["Ga", 0.5, 0.0, 0.2263], ["Ga", 0.6667, 0.3333, 0.2263], ["Ga", 0.8333, 0.6667, 0.2263], ["Ga", 0.8333, 0.1667, 0.2263], ["N", 0.1667, 0.6667, 0.2402], ["N", 0.3333, 1.0, 0.2402], ["N", 0.1667, 0.1667, 0.2402], ["N", 0.3333, 0.5, 0.2402], ["N", 0.5, 0.8333, 0.2402], ["N", 0.5, 0.3333, 0.2402], ["N", 0.6667, 0.6667, 0.2402], ["N", 0.8333, 1.0, 0.2402], ["N", 0.6667, 0.1667, 0.2402], ["N", 0.8333, 0.5, 0.2402], ["N", 0.0, 0.8333, 0.2402], ["N", 1.0, 0.3333, 0.2402], ["H", 0.3333, 1.0, 0.2625], ["H", 0.1667, 0.1667, 0.2625], ["H", 0.3333, 0.5, 0.2625], ["H", 0.5, 0.8333, 0.2625], ["H", 0.6667, 0.6667, 0.2625], ["H", 0.6667, 0.1667, 0.2625], ["H", 0.8333, 0.5, 0.2625], ["H", 0.0, 0.8333, 0.2625], ["H", 1.0, 0.3333, 0.2625], ["O", 0.0096, 0.5888, 0.908], ["Ta", 0.6931, 0.2944, 0.7896], ["La", 0.9402, 0.0493, 0.8055], ["Ta", 0.458, 0.7157, 0.6766], ["O", 0.869, 0.3687, 0.7681], ["Ta", 0.1588, 0.6564, 0.9417], ["O", 0.3155, 0.662, 0.9603], ["O", 0.1092, 0.745, 0.7059], ["O", 0.9392, 0.8423, 0.9081], ["O", 0.0654, 0.6491, 0.7708], ["O", 0.9809, 0.6744, 0.8517], ["O", 0.2399, 0.6015, 0.7383], ["N", 0.0958, 0.0358, 0.8503], ["O", 0.7386, 0.0077, 0.6918], ["Ta", 0.5494, 0.6188, 0.8768], ["O", 0.805, 0.2489, 0.8182], ["O", 0.6111, 0.7814, 0.6514], ["N", 0.5143, 0.3548, 0.7009], ["O", 0.1313, 0.8452, 0.6499], ["Ta", 0.7412, 0.1566, 0.8577], ["O", 0.6812, 0.6552, 0.8018], ["O", 0.5059, 0.5042, 0.9606], ["N", 0.1513, 0.8034, 0.9595], ["O", 0.3494, 0.334, 0.8331], ["La", 0.3126, 0.9486, 0.6843], ["O", 0.0051, 0.494, 0.9606], ["Ta", 0.9318, 0.9726, 0.8767], ["Ta", 0.2708, 0.3253, 0.7965], ["O", 0.674, 0.8443, 0.9613], ["O", 0.9746, 0.9834, 0.9595], ["O", 0.277, 0.7303, 0.9057], ["N", 0.8873, 0.1072, 0.8586], ["La", 0.81, 0.3552, 0.9215], ["O", 0.3831, 0.479, 0.8888], ["O", 0.9922, 0.3083, 0.9084], ["O", 0.0609, 0.9571, 0.7318], ["Ta", 0.5126, 0.353, 0.9449], ["Ta", 0.9861, 0.6752, 0.6708], ["O", 0.8284, 0.992, 0.9149], ["N", 0.2643, 0.8388, 0.8403], ["O", 0.5961, 0.127, 0.7683], ["Ta", 0.1085, 0.1396, 0.741], ["O", 0.8526, 0.2092, 0.6489], ["La", 0.1564, 0.8753, 0.763], ["La", 0.5404, 0.8957, 0.9251], ["O", 0.9346, 0.1154, 0.7517], ["N", 0.1775, 0.1284, 0.7798], ["Ta", 0.6748, 0.4651, 0.6725], ["O", 0.6759, 0.3236, 0.6504], ["Ta", 0.3371, 0.329, 0.676], ["Ta", 0.5396, 0.2393, 0.7293], ["O", 0.3246, 0.6926, 0.6497], ["O", 0.8152, 0.8126, 0.853], ["Ta", 0.5691, 0.7202, 0.7849], ["Ta", 0.4373, 0.838, 0.8341], ["La", 0.9972, 0.5094, 0.7303], ["O", 0.4894, 0.9991, 0.9583], ["Ta", 0.9813, 0.1747, 0.9342], ["N", 0.8066, 0.6439, 0.6524], ["La", 0.6799, 0.9984, 0.7405], ["N", 0.1121, 0.3165, 0.8119], ["O", 0.4233, 0.7699, 0.7969], ["O", 0.0945, 0.1305, 0.905], ["O", 0.4526, 0.8466, 0.7011], ["O", 0.8286, 0.5319, 0.6999], ["O", 0.2007, 0.2093, 0.7025], ["O", 0.5248, 0.0197, 0.6512], ["N", 0.494, 0.7379, 0.8585], ["O", 0.6087, 0.3663, 0.7613], ["O", 0.4068, 0.1484, 0.8669], ["La", 0.0226, 0.489, 0.8082], ["O", 0.82, 0.6843, 0.961], ["O", 0.1299, 0.2785, 0.9601], ["O", 0.5684, 0.2756, 0.8211], ["N", 0.0128, 0.5439, 0.6534], ["O", 0.5157, 0.4687, 0.6503], ["O", 0.2186, 0.3444, 0.6492], ["O", 0.4016, 0.5243, 0.7836], ["O", 0.367, 0.069, 0.7299], ["O", 0.9668, 0.8258, 0.8012], ["O", 0.6657, 0.349, 0.9623], ["O", 0.8368, 0.1752, 0.9582], ["O", 0.5769, 0.0224, 0.8374], ["Ta", 0.581, 0.337, 0.8614], ["Ta", 0.2415, 0.9931, 0.8564], ["N", 0.7466, 0.3355, 0.8687], ["O", 0.3369, 0.1723, 0.6539], ["O", 0.1862, 0.893, 0.8905], ["N", 0.5554, 0.3577, 0.906], ["Ta", 0.3658, 0.546, 0.7376], ["La", 0.1785, 0.9989, 0.9334], ["La", 0.1693, 0.3208, 0.8654], ["O", 0.1376, 0.5345, 0.8573], ["O", 0.644, 0.7124, 0.9109], ["O", 0.3527, 0.1898, 0.9604], ["N", 0.3891, 0.5317, 0.6954], ["Ta", 0.1257, 0.6782, 0.8752], ["O", 0.6672, 0.1, 0.8961], ["O", 0.8158, 0.5097, 0.8093], ["O", 0.6425, 0.5366, 0.855], ["Ta", 0.8056, 0.8143, 0.9379], ["Ta", 0.8393, 0.6799, 0.824], ["Ta", 0.6968, 0.1259, 0.6729], ["N", 0.5551, 0.7205, 0.7446], ["N", 0.6716, 0.2046, 0.7087], ["O", 0.7061, 0.915, 0.7886], ["O", 0.2416, 0.3505, 0.749]]}, "structure_after_r2scan": {"lattice_angstrom": [[9.567, 5.524, 0.0], [-9.567, 5.524, 0.0], [0.0, 0.0, 45.906]], "sites_fractional": [["Ga", 0.0002, 0.5014, 0.6131], ["Ga", 0.1637, 0.8322, 0.6106], ["Ga", 0.9988, 0.9975, 0.6046], ["Ga", 0.1703, 0.337, 0.6118], ["Ga", 0.33, 0.6668, 0.6097], ["Ga", 0.3347, 0.1668, 0.6139], ["Ga", 0.5014, 0.498, 0.6107], ["Ga", 0.6577, 0.8248, 0.6129], ["Ga", 0.5005, 0.0008, 0.6114], ["Ga", 0.6684, 0.3313, 0.6093], ["Ga", 0.8259, 0.6608, 0.6112], ["Ga", 0.8376, 0.1713, 0.6105], ["N", 0.1653, 0.6682, 0.5964], ["N", 0.3328, 0.0006, 0.5984], ["N", 0.1671, 0.1658, 0.5978], ["N", 0.3364, 0.502, 0.597], ["N", 0.4991, 0.835, 0.5971], ["N", 0.4986, 0.3291, 0.5969], ["N", 0.6637, 0.6659, 0.5966], ["N", 0.8289, 0.9961, 0.5988], ["N", 0.6676, 0.1644, 0.5965], ["N", 0.8332, 0.4981, 0.5962], ["N", 0.9951, 0.8294, 0.5963], ["N", 0.0047, 0.3363, 0.5976], ["Ga", 0.166, 0.6664, 0.5546], ["Ga", 0.3336, 0.0005, 0.5554], ["Ga", 0.1689, 0.1685, 0.5545], ["Ga", 0.3343, 0.5007, 0.5547], ["Ga", 0.4999, 0.8338, 0.5549], ["Ga", 0.4998, 0.3327, 0.5548], ["Ga", 0.6663, 0.6665, 0.5547], ["Ga", 0.8306, 0.999, 0.5547], ["Ga", 0.6663, 0.1664, 0.5544], ["Ga", 0.8339, 0.4998, 0.5546], ["Ga", 0.9991, 0.8309, 0.5538], ["Ga", 0.0014, 0.3351, 0.5551], ["N", 0.0, 0.5, 0.5407], ["N", 0.1667, 0.8333, 0.5407], ["N", 0.0, 0.0, 0.5407], ["N", 0.1667, 0.3333, 0.5407], ["N", 0.3333, 0.6667, 0.5407], ["N", 0.3333, 0.1667, 0.5407], ["N", 0.5, 0.5, 0.5407], ["N", 0.6667, 0.8333, 0.5407], ["N", 0.5, 0.0, 0.5407], ["N", 0.6667, 0.3333, 0.5407], ["N", 0.8333, 0.6667, 0.5407], ["N", 0.8333, 0.1667, 0.5407], ["Ga", 0.0, 0.5, 0.498], ["Ga", 0.1667, 0.8333, 0.498], ["Ga", 0.0, 0.0, 0.498], ["Ga", 0.1667, 0.3333, 0.498], ["Ga", 0.3333, 0.6667, 0.498], ["Ga", 0.3333, 0.1667, 0.498], ["Ga", 0.5, 0.5, 0.498], ["Ga", 0.6667, 0.8333, 0.498], ["Ga", 0.5, 0.0, 0.498], ["Ga", 0.6667, 0.3333, 0.498], ["Ga", 0.8333, 0.6667, 0.498], ["Ga", 0.8333, 0.1667, 0.498], ["N", 0.1667, 0.6667, 0.4841], ["N", 0.3333, 1.0, 0.4841], ["N", 0.1667, 0.1667, 0.4841], ["N", 0.3333, 0.5, 0.4841], ["N", 0.5, 0.8333, 0.4841], ["N", 0.5, 0.3333, 0.4841], ["N", 0.6667, 0.6667, 0.4841], ["N", 0.8333, 1.0, 0.4841], ["N", 0.6667, 0.1667, 0.4841], ["N", 0.8333, 0.5, 0.4841], ["N", 0.0, 0.8333, 0.4841], ["N", 1.0, 0.3333, 0.4841], ["Ga", 0.1667, 0.6667, 0.4415], ["Ga", 0.3333, 1.0, 0.4415], ["Ga", 0.1667, 0.1667, 0.4415], ["Ga", 0.3333, 0.5, 0.4415], ["Ga", 0.5, 0.8333, 0.4415], ["Ga", 0.5, 0.3333, 0.4415], ["Ga", 0.6667, 0.6667, 0.4415], ["Ga", 0.8333, 1.0, 0.4415], ["Ga", 0.6667, 0.1667, 0.4415], ["Ga", 0.8333, 0.5, 0.4415], ["Ga", 0.0, 0.8333, 0.4415], ["Ga", 1.0, 0.3333, 0.4415], ["N", 0.0, 0.5, 0.4275], ["N", 0.1667, 0.8333, 0.4275], ["N", 0.0, 0.0, 0.4275], ["N", 0.1667, 0.3333, 0.4275], ["N", 0.3333, 0.6667, 0.4275], ["N", 0.3333, 0.1667, 0.4275], ["N", 0.5, 0.5, 0.4275], ["N", 0.6667, 0.8333, 0.4275], ["N", 0.5, 0.0, 0.4275], ["N", 0.6667, 0.3333, 0.4275], ["N", 0.8333, 0.6667, 0.4275], ["N", 0.8333, 0.1667, 0.4275], ["Ga", 0.0, 0.5, 0.3849], ["Ga", 0.1667, 0.8333, 0.3849], ["Ga", 0.0, 0.0, 0.3849], ["Ga", 0.1667, 0.3333, 0.3849], ["Ga", 0.3333, 0.6667, 0.3849], ["Ga", 0.3333, 0.1667, 0.3849], ["Ga", 0.5, 0.5, 0.3849], ["Ga", 0.6667, 0.8333, 0.3849], ["Ga", 0.5, 0.0, 0.3849], ["Ga", 0.6667, 0.3333, 0.3849], ["Ga", 0.8333, 0.6667, 0.3849], ["Ga", 0.8333, 0.1667, 0.3849], ["N", 0.1667, 0.6667, 0.371], ["N", 0.3333, 1.0, 0.371], ["N", 0.1667, 0.1667, 0.371], ["N", 0.3333, 0.5, 0.371], ["N", 0.5, 0.8333, 0.371], ["N", 0.5, 0.3333, 0.371], ["N", 0.6667, 0.6667, 0.371], ["N", 0.8333, 1.0, 0.371], ["N", 0.6667, 0.1667, 0.371], ["N", 0.8333, 0.5, 0.371], ["N", 0.0, 0.8333, 0.371], ["N", 1.0, 0.3333, 0.371], ["H", 0.3333, 1.0, 0.3487], ["H", 0.1667, 0.1667, 0.3487], ["H", 0.3333, 0.5, 0.3487], ["H", 0.5, 0.8333, 0.3487], ["H", 0.6667, 0.6667, 0.3487], ["H", 0.6667, 0.1667, 0.3487], ["H", 0.8333, 0.5, 0.3487], ["H", 0.0, 0.8333, 0.3487], ["H", 1.0, 0.3333, 0.3487], ["Ga", 0.0012, 0.4998, 0.0005], ["Ga", 0.1654, 0.8305, 0.0001], ["Ga", 0.9966, 0.9989, 0.0008], ["Ga", 0.1636, 0.3301, 0.9997], ["Ga", 0.3328, 0.6669, 0.0007], ["Ga", 0.3354, 0.1694, 0.0015], ["Ga", 0.5006, 0.5066, 0.0012], ["Ga", 0.6657, 0.8364, 0.0011], ["Ga", 0.498, 0.0008, 0.9978], ["Ga", 0.6692, 0.3353, 0.0025], ["Ga", 0.8326, 0.6684, 0.0005], ["Ga", 0.8321, 0.1685, 0.9991], ["N", 0.1663, 0.6659, 0.0151], ["N", 0.3326, 0.0009, 0.0136], ["N", 0.1662, 0.1646, 0.014], ["N", 0.3301, 0.4977, 0.0137], ["N", 0.4986, 0.8348, 0.0139], ["N", 0.5013, 0.3372, 0.0144], ["N", 0.667, 0.67, 0.0148], ["N", 0.8332, 0.0037, 0.0143], ["N", 0.6658, 0.1666, 0.0137], ["N", 0.8356, 0.5034, 0.0141], ["N", 0.9997, 0.8339, 0.0142], ["N", 0.9991, 0.3327, 0.0141], ["Ga", 0.1666, 0.6666, 0.0568], ["Ga", 0.3335, 0.9997, 0.0562], ["Ga", 0.1665, 0.1663, 0.0566], ["Ga", 0.3324, 0.4996, 0.0564], ["Ga", 0.4997, 0.8339, 0.0563], ["Ga", 0.5, 0.334, 0.0569], ["Ga", 0.667, 0.6674, 0.0569], ["Ga", 0.8334, 0.0009, 0.0566], ["Ga", 0.6665, 0.1656, 0.0562], ["Ga", 0.8345, 0.5012, 0.0567], ["Ga", 0.0004, 0.8335, 0.0565], ["Ga", 0.9997, 0.3331, 0.0564], ["N", 0.0, 0.5, 0.0705], ["N", 0.1667, 0.8333, 0.0705], ["N", 0.0, 0.0, 0.0705], ["N", 0.1667, 0.3333, 0.0705], ["N", 0.3333, 0.6667, 0.0705], ["N", 0.3333, 0.1667, 0.0705], ["N", 0.5, 0.5, 0.0705], ["N", 0.6667, 0.8333, 0.0705], ["N", 0.5, 0.0, 0.0705], ["N", 0.6667, 0.3333, 0.0705], ["N", 0.8333, 0.6667, 0.0705], ["N", 0.8333, 0.1667, 0.0705], ["Ga", 0.0, 0.5, 0.1132], ["Ga", 0.1667, 0.8333, 0.1132], ["Ga", 0.0, 0.0, 0.1132], ["Ga", 0.1667, 0.3333, 0.1132], ["Ga", 0.3333, 0.6667, 0.1132], ["Ga", 0.3333, 0.1667, 0.1132], ["Ga", 0.5, 0.5, 0.1132], ["Ga", 0.6667, 0.8333, 0.1132], ["Ga", 0.5, 0.0, 0.1132], ["Ga", 0.6667, 0.3333, 0.1132], ["Ga", 0.8333, 0.6667, 0.1132], ["Ga", 0.8333, 0.1667, 0.1132], ["N", 0.1667, 0.6667, 0.1271], ["N", 0.3333, 1.0, 0.1271], ["N", 0.1667, 0.1667, 0.1271], ["N", 0.3333, 0.5, 0.1271], ["N", 0.5, 0.8333, 0.1271], ["N", 0.5, 0.3333, 0.1271], ["N", 0.6667, 0.6667, 0.1271], ["N", 0.8333, 1.0, 0.1271], ["N", 0.6667, 0.1667, 0.1271], ["N", 0.8333, 0.5, 0.1271], ["N", 0.0, 0.8333, 0.1271], ["N", 1.0, 0.3333, 0.1271], ["Ga", 0.1667, 0.6667, 0.1697], ["Ga", 0.3333, 1.0, 0.1697], ["Ga", 0.1667, 0.1667, 0.1697], ["Ga", 0.3333, 0.5, 0.1697], ["Ga", 0.5, 0.8333, 0.1697], ["Ga", 0.5, 0.3333, 0.1697], ["Ga", 0.6667, 0.6667, 0.1697], ["Ga", 0.8333, 1.0, 0.1697], ["Ga", 0.6667, 0.1667, 0.1697], ["Ga", 0.8333, 0.5, 0.1697], ["Ga", 0.0, 0.8333, 0.1697], ["Ga", 1.0, 0.3333, 0.1697], ["N", 0.0, 0.5, 0.1837], ["N", 0.1667, 0.8333, 0.1837], ["N", 0.0, 0.0, 0.1837], ["N", 0.1667, 0.3333, 0.1837], ["N", 0.3333, 0.6667, 0.1837], ["N", 0.3333, 0.1667, 0.1837], ["N", 0.5, 0.5, 0.1837], ["N", 0.6667, 0.8333, 0.1837], ["N", 0.5, 0.0, 0.1837], ["N", 0.6667, 0.3333, 0.1837], ["N", 0.8333, 0.6667, 0.1837], ["N", 0.8333, 0.1667, 0.1837], ["Ga", 0.0, 0.5, 0.2263], ["Ga", 0.1667, 0.8333, 0.2263], ["Ga", 0.0, 0.0, 0.2263], ["Ga", 0.1667, 0.3333, 0.2263], ["Ga", 0.3333, 0.6667, 0.2263], ["Ga", 0.3333, 0.1667, 0.2263], ["Ga", 0.5, 0.5, 0.2263], ["Ga", 0.6667, 0.8333, 0.2263], ["Ga", 0.5, 0.0, 0.2263], ["Ga", 0.6667, 0.3333, 0.2263], ["Ga", 0.8333, 0.6667, 0.2263], ["Ga", 0.8333, 0.1667, 0.2263], ["N", 0.1667, 0.6667, 0.2402], ["N", 0.3333, 1.0, 0.2402], ["N", 0.1667, 0.1667, 0.2402], ["N", 0.3333, 0.5, 0.2402], ["N", 0.5, 0.8333, 0.2402], ["N", 0.5, 0.3333, 0.2402], ["N", 0.6667, 0.6667, 0.2402], ["N", 0.8333, 1.0, 0.2402], ["N", 0.6667, 0.1667, 0.2402], ["N", 0.8333, 0.5, 0.2402], ["N", 0.0, 0.8333, 0.2402], ["N", 1.0, 0.3333, 0.2402], ["H", 0.3333, 1.0, 0.2625], ["H", 0.1667, 0.1667, 0.2625], ["H", 0.3333, 0.5, 0.2625], ["H", 0.5, 0.8333, 0.2625], ["H", 0.6667, 0.6667, 0.2625], ["H", 0.6667, 0.1667, 0.2625], ["H", 0.8333, 0.5, 0.2625], ["H", 0.0, 0.8333, 0.2625], ["H", 1.0, 0.3333, 0.2625], ["O", 0.021, 0.5962, 0.9076], ["Ta", 0.7148, 0.3181, 0.7905], ["La", 0.9662, 0.0615, 0.8069], ["Ta", 0.4566, 0.7198, 0.6775], ["O", 0.8896, 0.3703, 0.7682], ["Ta", 0.1674, 0.6627, 0.9415], ["O", 0.3184, 0.6614, 0.9608], ["O", 0.1082, 0.7407, 0.7041], ["O", 0.9466, 0.8501, 0.9082], ["O", 0.0944, 0.6665, 0.7727], ["O", 0.9885, 0.6828, 0.8527], ["O", 0.2248, 0.5465, 0.7436], ["N", 0.1092, 0.0509, 0.8523], ["O", 0.7107, 0.9913, 0.6948], ["Ta", 0.5613, 0.6309, 0.8751], ["O", 0.824, 0.2665, 0.8193], ["O", 0.6115, 0.7901, 0.6517], ["N", 0.5209, 0.3601, 0.7008], ["O", 0.1316, 0.8457, 0.6498], ["Ta", 0.7538, 0.1693, 0.8576], ["O", 0.7023, 0.673, 0.8001], ["O", 0.5091, 0.5098, 0.9608], ["N", 0.159, 0.8095, 0.9593], ["O", 0.381, 0.3481, 0.8378], ["La", 0.2961, 0.9564, 0.6897], ["O", 0.0104, 0.5016, 0.9603], ["Ta", 0.9415, 0.9841, 0.877], ["Ta", 0.3054, 0.3375, 0.8005], ["O", 0.6781, 0.8493, 0.9612], ["O", 0.9782, 0.9874, 0.9598], ["O", 0.2878, 0.7421, 0.9062], ["N", 0.8998, 0.1198, 0.8591], ["La", 0.8137, 0.3643, 0.9207], ["O", 0.3959, 0.4996, 0.8894], ["O", 0.0013, 0.3192, 0.9093], ["O", 0.112, 0.9637, 0.7362], ["Ta", 0.5155, 0.359, 0.9447], ["Ta", 0.9877, 0.6707, 0.6694], ["O", 0.8371, 0.0011, 0.9154], ["N", 0.2718, 0.8517, 0.837], ["O", 0.6147, 0.1489, 0.7691], ["Ta", 0.1545, 0.1447, 0.7443], ["O", 0.8425, 0.1869, 0.6501], ["La", 0.2002, 0.8963, 0.7749], ["La", 0.5533, 0.9079, 0.9242], ["O", 0.9811, 0.1275, 0.7526], ["N", 0.2091, 0.1347, 0.7856], ["Ta", 0.6775, 0.4659, 0.6722], ["O", 0.677, 0.3231, 0.65], ["Ta", 0.3417, 0.3361, 0.6761], ["Ta", 0.5611, 0.2582, 0.7304], ["O", 0.3235, 0.6749, 0.6495], ["O", 0.8305, 0.8279, 0.8523], ["Ta", 0.5823, 0.7341, 0.7844], ["Ta", 0.448, 0.8505, 0.832], ["La", 0.0089, 0.5295, 0.7317], ["O", 0.4979, 0.0036, 0.9586], ["Ta", 0.9879, 0.1842, 0.9348], ["N", 0.8091, 0.6447, 0.6516], ["La", 0.7295, 0.0468, 0.7437], ["N", 0.142, 0.3262, 0.814], ["O", 0.4441, 0.8027, 0.7937], ["O", 0.1023, 0.1408, 0.9064], ["O", 0.4186, 0.8348, 0.7002], ["O", 0.8317, 0.534, 0.6991], ["O", 0.2128, 0.216, 0.7041], ["O", 0.5137, 0.0187, 0.6523], ["N", 0.5041, 0.7418, 0.8538], ["O", 0.6438, 0.3948, 0.7607], ["O", 0.4215, 0.1532, 0.868], ["La", 0.0483, 0.4943, 0.8078], ["O", 0.8219, 0.6885, 0.9607], ["O", 0.1355, 0.286, 0.9608], ["O", 0.5823, 0.2878, 0.8208], ["N", 0.0138, 0.5385, 0.6524], ["O", 0.5171, 0.4701, 0.6501], ["O", 0.2169, 0.3448, 0.6499], ["O", 0.4173, 0.5414, 0.7884], ["O", 0.3881, 0.094, 0.7335], ["O", 0.9888, 0.8373, 0.8034], ["O", 0.668, 0.3528, 0.9618], ["O", 0.8405, 0.1798, 0.9586], ["O", 0.5914, 0.0317, 0.8376], ["Ta", 0.5859, 0.3469, 0.8614], ["Ta", 0.2549, 0.0057, 0.8556], ["N", 0.7526, 0.3461, 0.8688], ["O", 0.3353, 0.1754, 0.6541], ["O", 0.1979, 0.9009, 0.8892], ["N", 0.564, 0.3723, 0.906], ["Ta", 0.3818, 0.5375, 0.7387], ["La", 0.1803, 0.0012, 0.9327], ["La", 0.1835, 0.3343, 0.8676], ["O", 0.1529, 0.5479, 0.857], ["O", 0.6541, 0.7296, 0.9092], ["O", 0.3555, 0.1923, 0.9599], ["N", 0.3924, 0.5342, 0.696], ["Ta", 0.1349, 0.6886, 0.875], ["O", 0.6796, 0.1121, 0.8964], ["O", 0.8363, 0.5229, 0.8081], ["O", 0.6592, 0.5508, 0.8543], ["Ta", 0.8106, 0.8208, 0.9376], ["Ta", 0.8504, 0.6887, 0.8242], ["Ta", 0.686, 0.1176, 0.6739], ["N", 0.5599, 0.72, 0.7443], ["N", 0.6859, 0.2161, 0.7088], ["O", 0.7287, 0.9297, 0.7874], ["O", 0.3173, 0.3474, 0.7526]]}, "definitions": "The barrier for holes is the channel's valence edge less the insulator's, and that for electrons is the insulator's conduction edge less the channel's. By our own rule, the glass's valence edge passes over one filled level for every 20 anions, which in oxides usually puts it 0.2 to 0.7 eV under the highest, and with nitrogen can put it further. Its conduction edge passes over up to as many empty levels that are spread over fewer than ten atoms.", "run_times": ["r²SCAN and HSE06 on the channel's crystal (4 atoms): 11 s on 16 vCPUs (Intel Xeon).", "melt, quench and vibrations of the glass with PET-MAD, 6 runs (99 atoms): 1,516 to 1,708 s each on 4 vCPUs (AMD EPYC).", "r²SCAN relaxation of the glass in the DFT code, 6 runs (99 atoms): 224 to 492 s each on 16 vCPUs (AMD EPYC, Intel Xeon).", "levels of the glass in the DFT code, once with HSE06 and twice with dielectric-dependent PBE0, 6 runs (99 atoms): 242 to 679 s each on 16 vCPUs (AMD EPYC, Intel Xeon).", "melt and quench of the insulator on the channel with PET-MAD, 10 runs (275 atoms): 923 to 1,655 s each on 16 vCPUs (AMD EPYC, Intel Xeon).", "r²SCAN relaxation of the stack in the DFT code, 10 runs (365 atoms): 432 to 1,088 s each on 16 vCPUs (Intel Xeon)."]}